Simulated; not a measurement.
{"formula": "PrCuIn", "space_group": "P-62m", "property": "surface energy and work function", "of": {"face": "(0 0 0 1)", "terminations": ["Pr3Cu, with Cu2In3 at 2.09 Å beneath it as cut", "Cu2In3, with Pr3Cu at 2.09 Å beneath it as cut"]}, "method": {"name": "r²SCAN on a slab", "program": "our DFT code", "known_error": "In our r²SCAN tests, work functions were 0.2 eV too low on average and up to 0.7 (37 faces of 16 crystals), and five elements' mean surface energies within 21% of measurement; compounds' are untested."}, "notes": ["The surface stress is rough: in our test on one face of a metal, it went from 0.8 to 1.9 N/m with the mesh and the thickness.", "The cut breaks 18.3 Pr–In (3.32 to 3.43 Å), 12.2 Pr–Cu (3.09 Å) and 6.1 Cu–In (2.79 Å) bonds per nm², for the two new faces together.", "The slab's two sides differ, so its energy and stress are their means, and any pair of numbers is in the order of the terminations.", "The slab is bare and stoichiometric. A learned potential (PET-OMat) chose its cut and starting positions, from which r²SCAN relaxed it, with its middle held. A reconstruction may have been missed, and no other thickness was tried.", "The remaining notes are on the crystal's structure and ground state.", "Pr is calculated as trivalent, with its 4f electrons held in the core, so their moment and levels are left out. Its PAW file is pslibrary's, regenerated with an added f projector that was set by agreement with VASP."], "structure": {"cell": {"a": 7.534, "c": 4.183}, "sites": [["Pr", "3f", 0.4144, 0, 0], ["Cu", "1a", 0, 0, 0], ["Cu", "2d", "1/3", "2/3", 0.5], ["In", "3g", 0.7558, 0, 0.5]], "relaxed_in": "r²SCAN", "starting_structure": "a calculated one from the Materials Project", "slab": {"atoms": 27, "thickness_A": 12.5, "surface_cell": {"a": 7.53, "b": 7.53, "gamma": 120.0}}}, "values": {"mean_surface_energy_J_per_m2": 1.23, "work_function_eV": [2.78, 4.25], "mean_tensile_surface_stress_averaged_over_directions_N_per_m": 0.8, "outer_atoms_move_out_from_slab_middle_A": [{"Pr": -0.08, "Cu": -0.18}, {"Cu": -0.12, "In": -0.01}]}, "ground_state": {"method": "r²SCAN", "program": "our DFT code", "energy_above_hull_meV_per_atom": 0, "magnetic_order_without_4f_moments": "none"}, "run_times": {"this_property": ["The learned potential PET-OMat, first guess at the structure, which DFT may not use (9 atoms): 8 s on 4 vCPUs (AMD EPYC).", "The learned potential PET-OMat, screening and relaxations of candidate slabs, 3 runs (at most 96 atoms): from 21 s (1 face) to 3.0 min (11 faces) on 16 vCPUs, summing to 4.0 min.", "Our DFT code, r²SCAN relaxation in a fixed cell, 4 runs (cell with vacuum): from 27 s (18 atoms, 45 k-points, 4 steps) to 5.4 min (72 atoms, 15 k-points, 5 steps) on 16 vCPUs, summing to 8.4 min.", "Our DFT code, r²SCAN single point, 5 runs: from 27 s (27 atoms, 64 k-points, cell with vacuum) to 5.9 min (72 atoms, 28 k-points, cell with vacuum) on 16 vCPUs, summing to 11 min.", "Our DFT code, r²SCAN single point, 3 runs (9 atoms): from 42 s (1,024 k-points) to 2.5 min (1,176 k-points) on 4 vCPUs (AMD EPYC), summing to 5.3 min.", "Together these used 6.6 vCPU-hours.", "These runs were for 4 cuts of its faces together."]}}